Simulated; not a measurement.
{"series": "Selective deposition: a layer of each inhibitor on dried amorphous SiO₂, with strained, exposed Si and 1.4 free OH per nm²", "what_changes": "the inhibitor", "about": "These values are gathered from the members' own records, and the series may have further members that aren't given here. A pair of members is compared in the methods that have both. The methods disagree on it if two put it in opposite orders, each by more than any stated margin, and it's otherwise too close to tell if one is within that margin. Signs are counted likewise. A percentage is null where the mean size is within the margin. Agreement between methods doesn't show that they're right.", "quantities": [{"quantity": "the energy of adding the first molecule, in eV", "methods_and_checks": ["Plane-wave PAW DFT on slabs in the DFT code, with no zero-point terms. Learned potentials proposed the packings, r²SCAN+rVV10 relaxed them, and any other method is a single point on those. Each energy is that of its own equation, and the full layer is by our own criterion. A lower packing may exist. This method's transition states missed our check against measurements: r²SCAN+rVV10 put 18 of 19, mostly of small molecules on silicon and metals, lower against the gas than experiments do, and was off by 0.38 eV on average (76% of their mean size, or 3.7 decades in a rate at 250 °C), and rev-vdW-DF2 by 0.30 eV (59%). A second check judged r²SCAN+rVV10's mean errors by pass marks that we fixed beforehand. Its measurements are mostly of small molecules, and its desorptions mostly of weakly bound ones, near 200 K. The 55 free-energy barriers to desorption from metals were 22% off, mostly too high, which passes, but is no better than guessing one value for all (rev-vdW-DF2 was 30% off, mostly too low, and misses). Without Au and Ag r²SCAN+rVV10's error is 32%, which would miss. The 31 on bare oxides and graphite were 18% off, which passes (rev-vdW-DF2 was 29% off, and misses). The 20 prefactors of desorption were 1.5 decades off, mostly too high, which only just passes, but is no better than guessing one value for all. The 16 free-energy barriers to a first reaction on metals were 26% off, mostly too low, which misses (rev-vdW-DF2 was 26% off, mostly too low, and misses). The 14 free-energy barriers to a layer's decomposition on metals were 51% off, mostly too high, which misses, and is no better than guessing one value for all (rev-vdW-DF2 was 50% off, and misses). The worst was four times too high, in a perfect layer that left its fragments no free site, and 3 more layers gave no value. The 10 chances that a precursor reacts at a collision were 4.2 decades off, too high in 8, which misses, and is no better than guessing one value for all (rev-vdW-DF2 was 4.0 decades off, too high in 8, and misses). About half of those references are our estimates from the dose that saturates a face, whereas the calculation is for its best site. The 12 chances that H₂ or CH₄ reacts at a collision with a metal were 1.6 decades off, too high in 12, which passes (rev-vdW-DF2 was 1.0 decades off, too high in 10, and passes). The 43 full layers' densities were 27% off, which misses. On metals the outcome was right for 42 of 43 molecules that react on heating, and 18 of 27 that leave whole, which misses. Another 5 of its slowest cases hadn't ended. No rate was checked for a precursor of Mo, Ru or Hf, on a native oxide, or for any precursor on a layer. These are calculated steps on ideal slabs, and no forecast of whether or where a film grows, even where the methods agree. A rule that we built on such steps called 22 of 50 published cases of selective deposition rightly (44%), where always saying “no selectivity” gets 25."], "members": [{"member": "BuSH [butanethiol]", "note": "BuSH → C₄H₉S* + H*, up to 0.7 per nm². Each opens a bond of the face's. Its own record lists a doubt.", "r²SCAN+rVV10": -2.75, "rev-vdW-DF2": -2.45, "optB88-vdW": -2.73, "HSE06-D3(BJ)": -2.92, "ωB97M-V": -2.71}, {"member": "SiMe₃(NMe₂) [(dimethylamino)trimethylsilane]", "note": "SiMe₃(NMe₂) → SiC₃H₉* + C₂H₆N*, up to 0.7 per nm². Each opens a bond of the face's. Its own record lists a doubt.", "r²SCAN+rVV10": -3.64, "rev-vdW-DF2": -3.23, "optB88-vdW": -3.58, "HSE06-D3(BJ)": -3.79, "ωB97M-V": -3.63}, {"member": "aniline", "note": "aniline → C₆H₆N* + H*, up to 1.4 per nm². Each opens a bond of the face's. Its own record lists a doubt.", "r²SCAN+rVV10": -2.66, "rev-vdW-DF2": -2.34, "optB88-vdW": -2.59, "HSE06-D3(BJ)": -2.81, "ωB97M-V": -2.67}], "agreement": {"margin": 0.03, "all methods": {"on_each_member's_sign": {"agree": 3, "disagree": 0}, "on_each_pair's_order": {"agree": 3, "disagree": 0}}, "rev-vdW-DF2 against r²SCAN+rVV10": {"on_each_member's_sign": {"agree": 3, "disagree": 0}, "on_each_pair's_order": {"agree": 3, "disagree": 0}, "mean_difference": 0.343, "mean_absolute_difference_as_percent_of_the_mean_size": 11.4, "mean_absolute_difference_in_changes_between_members_as_percent_of_their_mean_size": 11.2}, "optB88-vdW against r²SCAN+rVV10": {"on_each_member's_sign": {"agree": 3, "disagree": 0}, "on_each_pair's_order": {"agree": 3, "disagree": 0}, "mean_difference": 0.05, "mean_absolute_difference_as_percent_of_the_mean_size": 1.7, "mean_absolute_difference_in_changes_between_members_as_percent_of_their_mean_size": 5.1}, "HSE06-D3(BJ) against r²SCAN+rVV10": {"on_each_member's_sign": {"agree": 3, "disagree": 0}, "on_each_pair's_order": {"agree": 3, "disagree": 0}, "mean_difference": -0.157, "mean_absolute_difference_as_percent_of_the_mean_size": 5.2, "mean_absolute_difference_in_changes_between_members_as_percent_of_their_mean_size": 2.0}, "ωB97M-V against r²SCAN+rVV10": {"on_each_member's_sign": {"agree": 3, "disagree": 0}, "on_each_pair's_order": {"agree": 3, "disagree": 0}, "mean_difference": 0.0133, "mean_absolute_difference_as_percent_of_the_mean_size": 0.7, "mean_absolute_difference_in_changes_between_members_as_percent_of_their_mean_size": 5.1}}}, {"quantity": "the mean energy of adding a molecule, up to the full layer, in eV", "methods_and_checks": ["Plane-wave PAW DFT on slabs in the DFT code, with no zero-point terms. Learned potentials proposed the packings, r²SCAN+rVV10 relaxed them, and any other method is a single point on those. Each energy is that of its own equation, and the full layer is by our own criterion. A lower packing may exist. This method's transition states missed our check against measurements: r²SCAN+rVV10 put 18 of 19, mostly of small molecules on silicon and metals, lower against the gas than experiments do, and was off by 0.38 eV on average (76% of their mean size, or 3.7 decades in a rate at 250 °C), and rev-vdW-DF2 by 0.30 eV (59%). A second check judged r²SCAN+rVV10's mean errors by pass marks that we fixed beforehand. Its measurements are mostly of small molecules, and its desorptions mostly of weakly bound ones, near 200 K. The 55 free-energy barriers to desorption from metals were 22% off, mostly too high, which passes, but is no better than guessing one value for all (rev-vdW-DF2 was 30% off, mostly too low, and misses). Without Au and Ag r²SCAN+rVV10's error is 32%, which would miss. The 31 on bare oxides and graphite were 18% off, which passes (rev-vdW-DF2 was 29% off, and misses). The 20 prefactors of desorption were 1.5 decades off, mostly too high, which only just passes, but is no better than guessing one value for all. The 16 free-energy barriers to a first reaction on metals were 26% off, mostly too low, which misses (rev-vdW-DF2 was 26% off, mostly too low, and misses). The 14 free-energy barriers to a layer's decomposition on metals were 51% off, mostly too high, which misses, and is no better than guessing one value for all (rev-vdW-DF2 was 50% off, and misses). The worst was four times too high, in a perfect layer that left its fragments no free site, and 3 more layers gave no value. The 10 chances that a precursor reacts at a collision were 4.2 decades off, too high in 8, which misses, and is no better than guessing one value for all (rev-vdW-DF2 was 4.0 decades off, too high in 8, and misses). About half of those references are our estimates from the dose that saturates a face, whereas the calculation is for its best site. The 12 chances that H₂ or CH₄ reacts at a collision with a metal were 1.6 decades off, too high in 12, which passes (rev-vdW-DF2 was 1.0 decades off, too high in 10, and passes). The 43 full layers' densities were 27% off, which misses. On metals the outcome was right for 42 of 43 molecules that react on heating, and 18 of 27 that leave whole, which misses. Another 5 of its slowest cases hadn't ended. No rate was checked for a precursor of Mo, Ru or Hf, on a native oxide, or for any precursor on a layer. These are calculated steps on ideal slabs, and no forecast of whether or where a film grows, even where the methods agree. A rule that we built on such steps called 22 of 50 published cases of selective deposition rightly (44%), where always saying “no selectivity” gets 25."], "members": [{"member": "BuSH [butanethiol]", "note": "BuSH → C₄H₉S* + H*, up to 0.7 per nm². Each opens a bond of the face's. Its own record lists a doubt.", "r²SCAN+rVV10": -2.75, "rev-vdW-DF2": -2.45, "optB88-vdW": -2.73, "HSE06-D3(BJ)": -2.92, "ωB97M-V": -2.71}, {"member": "SiMe₃(NMe₂) [(dimethylamino)trimethylsilane]", "note": "SiMe₃(NMe₂) → SiC₃H₉* + C₂H₆N*, up to 0.7 per nm². Each opens a bond of the face's. Its own record lists a doubt.", "r²SCAN+rVV10": -3.64, "rev-vdW-DF2": -3.23, "optB88-vdW": -3.58, "HSE06-D3(BJ)": -3.79, "ωB97M-V": -3.63}, {"member": "aniline", "note": "aniline → C₆H₆N* + H*, up to 1.4 per nm². Each opens a bond of the face's. Its own record lists a doubt.", "r²SCAN+rVV10": -2.21, "rev-vdW-DF2": -1.93, "optB88-vdW": -2.16, "HSE06-D3(BJ)": -2.35, "ωB97M-V": -2.22}], "agreement": {"margin": 0.03, "all methods": {"on_each_member's_sign": {"agree": 3, "disagree": 0}, "on_each_pair's_order": {"agree": 3, "disagree": 0}}, "rev-vdW-DF2 against r²SCAN+rVV10": {"on_each_member's_sign": {"agree": 3, "disagree": 0}, "on_each_pair's_order": {"agree": 3, "disagree": 0}, "mean_difference": 0.33, "mean_absolute_difference_as_percent_of_the_mean_size": 11.5, "mean_absolute_difference_in_changes_between_members_as_percent_of_their_mean_size": 9.1}, "optB88-vdW against r²SCAN+rVV10": {"on_each_member's_sign": {"agree": 3, "disagree": 0}, "on_each_pair's_order": {"agree": 3, "disagree": 0}, "mean_difference": 0.0433, "mean_absolute_difference_as_percent_of_the_mean_size": 1.5, "mean_absolute_difference_in_changes_between_members_as_percent_of_their_mean_size": 2.8}, "HSE06-D3(BJ) against r²SCAN+rVV10": {"on_each_member's_sign": {"agree": 3, "disagree": 0}, "on_each_pair's_order": {"agree": 3, "disagree": 0}, "mean_difference": -0.153, "mean_absolute_difference_as_percent_of_the_mean_size": 5.3, "mean_absolute_difference_in_changes_between_members_as_percent_of_their_mean_size": 2.1}, "ωB97M-V against r²SCAN+rVV10": {"on_each_member's_sign": {"agree": 3, "disagree": 0}, "on_each_pair's_order": {"agree": 3, "disagree": 0}, "mean_difference": 0.0133, "mean_absolute_difference_as_percent_of_the_mean_size": 0.7, "mean_absolute_difference_in_changes_between_members_as_percent_of_their_mean_size": 3.5}}}]}